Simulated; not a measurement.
{"formula": "Rb2Hg2SnTe4", "space_group": "C2/m", "property": "point defect", "of": {"defect": "Li on Hg's site"}, "method": {"name": "r²SCAN+rVV10 supercell at one k-point, searched from several starting structures in PBEsol, corrected for its size, and set against HSE06's band edges", "program": "VASP 6.6.1, with our DFT code for the band edges and the permittivity, and pydefect 0.10.1 for the correction", "known_error": "Twenty-four acceptors' levels were 0.26 eV from measured ones on average, and mostly too deep; formation energies were 0.5 eV off for Schottky and Frenkel pairs, nearly all in halides, and a like calculation of neutral oxygen vacancies was 0.8 eV off."}, "notes": ["Charges from +1 to −1 were calculated, in a supercell of 54 atoms whose images lie 12.1 Å apart. There, at one mean-value k-point, away from Γ, VASP relaxed nine defect structures with PBEsol, and then, with r²SCAN+rVV10, the best at each charge that the defect held. A relaxation stops, often at its first step in the second functional, once it is predicted to gain under 4 meV more in the first or 8 meV in the second, and that gain is counted. One that runs out of steps may have up to 50 meV left. The size correction (after Kumagai and Oba) uses a static permittivity of 11 to 76 by axis.", "Only the nearest neighbours are listed, so longer bonds may be left out."], "caution": "Some of these results are doubtful; see the notes after them.", "values": {"host_band_gap_eV": 0.75, "stable_charges": [0, -1], "further_charges_may_be_stable": true, "transition_levels": [{"charges": "0/-1", "above_valence_band_eV": null, "below_conduction_band_eV": null}], "formation_energy_with_fermi_level_at_valence_band_top_eV": {"0": null, "-1": 0.29}, "formation_energy_with_fermi_level_in_mid_gap_eV": -0.09, "growth_for_these_energies": {"favours_the_defect": "most", "chemical_potentials_from_elements_at_0_K_eV": {"Li": -1.65, "Hg": 0.0}, "in_equilibrium_with": ["the phases into which the crystal would decompose, in its place", "elemental Hg", "solid Rb₂HgSnTe₄ from the Materials Project", "solid SnTe from the Materials Project", "solid Rb₃SnTe₃ (structure by analogy)", "solid RbLiHgTe₂ from Alexandria"]}}, "structure": {"cell": {"a": 17.044, "b": 4.646, "c": 8.559, "beta": 109.46}, "sites": [["Rb", "4i", 0.1297, 0, 0.5712], ["Hg", "4i", 0.334, 0, 0.0225], ["Sn", "2a", 0, 0, 0], ["Te", "4i", 0.2006, 0, 0.1894], ["Te", "4i", 0.4922, 0, 0.2533]], "relaxed_in": "r²SCAN+rVV10", "starting_structure": "a calculated one from the Alexandria database"}, "ground_state": {"method": "r²SCAN+rVV10", "program": "our DFT code", "energy_above_hull_meV_per_atom": 28, "magnetic_order": "none"}, "notes_on_the_results": {"notes": ["Aligned by the mean electrostatic potential, HSE06's valence-band top lies 0.16 eV below r²SCAN+rVV10's, and its conduction-band bottom 0.25 eV above r²SCAN+rVV10's, whose gap is 0.34 eV with the supercell's settings. These values leave out spin–orbit coupling, which hardly changes the ground state's gap. Unless it is said below, a deep level stays put while those edges move, so its depth changes by that edge's shift.", "The level (0/−1) isn't settled: at a charge of 0, the search for a trapped hole found only one that has at most a quarter of its orbital on any one atom, and whose depth this method can't give. It isn't known whether the defect can turn positive.", "At a charge of −1, it has 4 Te at 2.77 to 3.03 Å and 2 Hg at 3.28 Å, where Hg had 4 Te at 2.76 to 3.06 Å.", "These energies put the crystal 28 meV per atom above its competing phases of other formulas, which is within the functional's error, so it is taken as level with them, which narrows the chemical potentials' range or fixes them.", "These further numbers aren't settled. A state at a charge of 0 isn't counted, since a carrier might trap itself more deeply. If it is counted, then by r²SCAN+rVV10's own states, at +1, 0 and −1, (0/−1) lies 0.13 eV inside the valence band. A carrier in a wide orbital is counted from its band edge there, and moves with it from r²SCAN to HSE06. The energy of a hole in a wide orbital depends on the cell. At its one k-point, the perfect crystal's highest filled level lies 0.23 eV below the valence-band top. At a charge of 0 the search for a trapped hole found one that is bound by 0.07 eV, but only 22% of it lies on its leading atom. The distortion that traps the hole costs 0.29 eV, so that its light would peak at 0.39 eV.", "These numbers aren't settled, and are only for information. With the Fermi level at the valence-band top, the formation energy came out at 0.28 eV or less at a charge of 0. A bound isn't a run's energy, but that of the next charge with a weakly bound carrier added.", "With the Fermi level at the valence-band top, the formation energy is 0.58 eV at a charge of +1. By these runs that charge is never stable, and in a larger cell the defect may not keep it.", "With the Fermi level less than 0.46 eV below the conduction-band bottom its energy is below zero, so it would form until it had pushed the Fermi level back.", "The remaining notes are on the crystal's structure and ground state.", "In r²SCAN+rVV10, a gap as narrow as this crystal's is often half the real one, or less."]}, "run_times": {"this_property": ["Our DFT code, r²SCAN single point, 2 runs (9 atoms): 14 s (36 k-points) and 34 s (135 k-points) on 4 vCPUs (Intel Xeon).", "Our DFT code, r²SCAN single point with band energies, 2 runs (9 atoms, 80 k-points): 13 s (bands at 63 k-points) and 17 s (bands at 142 k-points) on 16 vCPUs (Intel Xeon).", "Our DFT code, r²SCAN single point with band energies, 2 runs (9 atoms, 80 k-points): 36 s (bands at 4 k-points) and 46 s (bands at 30 k-points) on 4 vCPUs (Intel Xeon).", "Our DFT code, HSE06 single point with band energies (9 atoms, 72 k-points, bands at 7 k-points): 3.4 min on 32 vCPUs (Intel Xeon).", "Our DFT code, r²SCAN DFPT Γ-point phonons, permittivity and Born charges with their ground state (9 atoms, 80 k-points, 640-point k-mesh for the density and further k-points of its own for the field's response): 5.3 min on 16 vCPUs (Intel Xeon).", "Our DFT code, r²SCAN DFPT Γ-point phonons with their ground state (9 atoms, 288 k-points): 3.2 min on 16 vCPUs (Intel Xeon).", "pydefect, finite-size charge corrections, 13 runs: 2 to 4 s each on 4 vCPUs (AMD EPYC), summing to 33 s.", "Its runs, timed or not, include those on the perfect crystal, and any on an element, but not those behind its hull of competing phases."]}}